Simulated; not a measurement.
{"formula": "LiCe2N3", "space_group": "Immm", "property": "effective masses", "method": {"name": "r²SCAN without spin–orbit coupling or phonons, as the bare bands' conductivity masses, averaged over each edge's carriers at 300 K", "program": "The DFT code and BoltzTraP2 26.3.1"}, "notes": ["A carrier's mass is the harmonic mean over directions.", "The distance to the next band is the least at one k-point, among the states within 0.1 eV of the edge.", "Coordinates of k are in the reciprocal axes of the conventional cell.", "The remaining notes are on the crystal's structure and ground state.", "The gap in r²SCAN is typically 20 to 30% too narrow, by our tests."], "caution": "Some of these results are doubtful; see the notes after them.", "structure": {"cell": {"a": 3.628, "b": 4.461, "c": 11.166}, "sites": [["Li", "2a", 0, 0, 0], ["Ce", "4i", 0, 0, 0.3446], ["N", "2d", 0.5, 0, 0.5], ["N", "4j", 0.5, 0, 0.2068]], "relaxed_in": "r²SCAN", "starting_structure": "a calculated one, made by putting other elements into a structure from the Materials Project or the Crystallography Open Database and relaxing it with the learned potential PET-OMat"}, "values": {"electron_mass_mₑ": 15, "electron_masses_by_direction_mₑ": {"along b": 7.2, "along a": 28, "along c": 34}, "electron_density_of_states_mass_mₑ": 18, "effective_density_of_conduction_states_at_300_K_per_cm3": 1.9e+21, "conduction_bottom_at": "zone-boundary point k = (0.5, 0.5, 0)", "distance_to_the_next_conduction_band_eV": 0.02, "hole_mass_mₑ": 1.0, "hole_masses_by_direction_mₑ": {"along b": 0.49, "along a": 2.3, "along c": 2.4}, "hole_density_of_states_mass_mₑ": 1.4, "effective_density_of_valence_states_at_300_K_per_cm3": 4e+19, "valence_top_at": "Γ", "distance_to_the_next_valence_band_eV": 0.64}, "ground_state": {"method": "r²SCAN", "program": "dft", "energy_above_hull_meV_per_atom": 13, "magnetic_order": "none"}, "notes_on_the_results": {"notes": ["HSE06 puts the conduction bottom at zone-boundary point k = (0, 0, 1), so the electrons' masses may differ from these.", "The conduction band may be cerium's 4f, which r²SCAN misplaces."], "on_the_method": {"known_error": "We have no test on bands as narrow as its electrons', whose masses depend strongly on the functional, and whose real carriers often hop as small polarons."}}, "run_times": {"this_property": ["r²SCAN single point with band energies, 5 runs (6 atoms, 120 k-points): from 15 s (bands at 110 k-points) to 24 s (bands at 320 k-points) on 4 vCPUs (Intel Xeon), summing to 96 s.", "BoltzTraP2, band interpolation and Boltzmann transport (6 atoms, 12 bands, 552 irreducible k-points): 14 s on 4 vCPUs (Intel Xeon).", "Together these used 7.3 vCPU-minutes."]}}